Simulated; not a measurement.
{"formula": "La2AgP2O", "space_group": "C2/m", "property": "spin–orbit splittings at the band edges", "method": {"name": "r²SCAN with spin–orbit coupling", "program": "dft", "known_error": "In our tests on 11 semiconductors with no atom heavier than tellurium, r²SCAN's split-off energies were typically 5% under the measured ones (in Carrier and Wei, arXiv:cond-mat/0403409), while its gaps are usually too narrow, and its spin splittings have had only one test against measurement (Sakano et al., arXiv:1205.3005)."}, "notes": ["The bands, and so the gap, were made self-consistent with spin–orbit coupling, with no atom moved.", "The crystal has an inversion, which with time reversal keeps every level twofold, so no band's spins are split.", "Coordinates of k are in the reciprocal axes of the conventional cell.", "The remaining notes are on the crystal's structure and ground state.", "r²SCAN puts Cu's and Ag's filled d levels too high, so such a compound's gap is typically 0.6 to 1.1 eV too narrow, and can close."], "structure": {"cell": {"a": 15.312, "b": 4.34, "c": 10.157, "beta": 131.01}, "sites": [["La", "4i", 0.1339, 0, 0.3119], ["La", "4i", 0.1726, 0, 0.7307], ["Ag", "4i", 0.4109, 0, 0.1223], ["P", "4i", 0.1517, 0, 0.0312], ["P", "4i", 0.454, 0, 0.55], ["O", "4i", 0.278, 0, 0.6286]], "relaxed_in": "r²SCAN", "starting_structure": "a calculated one, made by putting other elements into a structure from the Materials Project or the Crystallography Open Database and relaxing it with the learned potential PET-OMat"}, "values": {"r²SCAN_gap_without_the_coupling_eV": 0.35, "r²SCAN_gap_with_the_coupling_eV": 0.34, "valence_top_at": "Γ", "conduction_bottom_at": "near k = (0.5, 0, −0.38)", "valence_spin_splitting_meV": 0, "valence_spin_splitting_coefficient_α_eV_Å": 0, "conduction_spin_splitting_meV": 0, "conduction_spin_splitting_coefficient_α_eV_Å": 0}, "ground_state": {"method": "r²SCAN", "program": "dft", "energy_above_hull_meV_per_atom": 6, "magnetic_order": "none"}, "notes_on_the_results": {"notes": ["Without the coupling, neither edge is a threefold level that lies clear of the other bands, so no split-off energy is given."]}, "run_times": {"this_property": ["r²SCAN+SOC single point with band energies (12 atoms, 72 k-points, with a search for the band edges over many further k-points): 30 s on 16 vCPUs (AMD EPYC)."]}}